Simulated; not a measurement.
{"material": "amorphous Ga₀.₆Ta₀.₄O₁.₁₆N₀.₅ on GaN", "family": "amorphous insulators on GaN and silicon carbide", "design": {"channel": "GaN", "host": "Ga", "guest": "Ta", "share": 0.4, "nitrogen": 0.3}, "what": "band alignment of amorphous Ga₀.₆Ta₀.₄O₁.₁₆N₀.₅ on GaN(0001)", "method": "The line-up is the mean of 10 stacks in r²SCAN, and the insulator's edges are the median of 6 vibrating cells in dielectric-dependent PBE0. All were quenched with the learned potential PET-MAD. The channel's edges are HSE06's, with spin–orbit coupling. The code is our DFT code, but for the channel's lattice and spin–orbit shift and the permittivity, which are VASP's. The interfaces are abrupt, with no interlayer. A stack has a gap if r²SCAN gives it over 0.3 eV at its one k-point. The others are averaged in, and the barriers are unsound if they are the majority. The optical permittivity is from r²SCAN in VASP.", "check_against_measurements": {"summary": "Barriers for holes were compared with 18 photoemission values from three groups, mostly of simple oxides on GaN. A change of insulator within one group's values was 0.63 eV off, against 1.03 eV for predicting no change, but among the metal oxides alone it was hardly better than predicting no change. Barriers for electrons failed the same check (1.6 eV off, no better than no change), and oxynitrides, the interface's own dipole and the other properties are unchecked.", "properties": {"barrier for holes": {"bar": "missed, with an error in a change of 0.63 eV, where 0.5 was allowed and predicting no change gives 1.03", "least_change_taken_as_resolved": "0.65 eV"}}, "failed": {"barrier for electrons": "an error in a change of 1.63 eV, against a bar of 0.50 and 1.60 for predicting no change"}}, "known_limit": "Against 12 measured cases on GaN and SiC, ten of this method's conduction edges were within about 0.8 eV, as often high as low. MgO's was about 3 eV too low, and that of an oxide of Al and Ti 1.5 eV too high. So a change in the barrier for electrons between insulators was no better than predicting none.", "caveats": ["By our own rule, a cell is partly crystallised if its cations' strongest Bragg peak is over half a perfect crystal's. Glassy ones have 0.15 to 0.4 of it, and some lie between.", "The hybrid's gaps of these glasses can miss those of real films by about 2 eV either way. Silica's is 9.9 eV against a measured 8.9 (Afanas'ev and Stesmans, 2000), and MgO's barriers on GaN are 2.3 eV for holes and 0.1 for electrons, against a measured 1.2 and 2.8 (Supardan and colleagues, 2019)."], "against_photoemission": "This very pair wasn't compared. In the check's Ga₂O₃ on GaN, the insulator's conduction edge over the channel's valence edge is 0.38 eV below one group's measured value, and the barrier for holes is within 0.1 eV of one group's measured value. Nitrogen moves the valence edge, and this design may miss by another amount.", "percent_of_stacks_with_a_gap": 100.0, "channel_gap_ev": 3.154, "values": {"electron_barrier_ev": 1.044, "hole_barrier_ev": 0.234, "insulator_gap_ev": 4.431, "density_g_cm3": 6.42, "optical_permittivity": 4.376}, "standard_errors_of_sampling": {"electron_barrier_ev": 0.114, "hole_barrier_ev": 0.076, "insulator_gap_ev": 0.104, "density_g_cm3": 0.059, "optical_permittivity": 0.046}, "partly_crystallised_but_counted_with_the_rest": {"stacks": "0 of 10", "cells_of_the_glass": "0 of 6"}, "definitions": "The barrier for holes is the channel's valence edge less the insulator's, and that for electrons is the insulator's conduction edge less the channel's. By our own rule, the glass's valence edge passes over one filled level for every 20 anions, which in oxides usually puts it 0.2 to 0.7 eV under the highest, and with nitrogen can put it further. Its conduction edge passes over up to as many empty levels that are spread over fewer than ten atoms.", "run_times": ["r²SCAN and HSE06 on the channel's crystal in our DFT code (4 atoms): 11 s on 16 vCPUs (Intel Xeon).", "melt, quench and vibrations of the glass with PET-MAD, 6 runs (114 atoms): 1,334 to 2,526 s each on 4 vCPUs (AMD EPYC, Intel Xeon).", "r²SCAN relaxation of the glass in our DFT code, 6 runs (114 atoms): 153 to 945 s each on 16 vCPUs (Intel Xeon).", "levels of the glass in our DFT code, once with HSE06 and twice with dielectric-dependent PBE0, 6 runs (114 atoms): 460 to 992 s each on 16 vCPUs (Intel Xeon).", "melt and quench of the insulator on the channel with PET-MAD, 10 runs (295 atoms): 1,318 to 2,660 s each on 16 vCPUs (AMD EPYC).", "r²SCAN relaxation of the stack in our DFT code, 10 runs (385 atoms): 457 to 805 s each on 16 vCPUs (Intel Xeon)."]}